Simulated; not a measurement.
{"formula": "InGa3N4", "space_group": "Cm", "property": "surface energy and band edges", "of": {"face": "(1 0 0)", "terminations": ["N, with N at 0.14 Å and Ga at 0.63 Å beneath it as cut", "InGa, with N at 0.66 Å beneath it as cut"]}, "method": {"name": "r²SCAN on a slab", "program": "dft"}, "notes": ["The cut breaks 5.4 Ga–N (2.01 Å) and 5.4 In–N (2.13 Å) bonds per nm², for the two new faces together.", "The slab's two sides differ, so its energy and stress are their means, and any pair of numbers is in the order of the terminations.", "The slab is bare and stoichiometric. A learned potential (PET-OMat) chose its cut.", "The remaining notes are on the crystal's structure and ground state.", "The gap in r²SCAN is typically 20 to 30% too narrow, by our tests."], "caution": "Some of these results are doubtful; see the notes after them.", "structure": {"cell": {"a": 12.063, "b": 3.266, "c": 5.681, "beta": 117.8}, "sites": [["In", "2a", 0, 0, 0], ["Ga", "2a", 0.2459, 0, 0.5812], ["Ga", "2a", 0.4981, 0, 0.5038], ["Ga", "2a", 0.7542, 0, 0.0913], ["N", "2a", 0.1994, 0, 0.1997], ["N", "2a", 0.4265, 0, 0.7427], ["N", "2a", 0.6864, 0, 0.6925], ["N", "2a", 0.9374, 0, 0.2919]], "relaxed_in": "r²SCAN", "starting_structure": "an ordered model of a disordered alloy, made by putting other elements into a structure from the Materials Project or the Crystallography Open Database and relaxing it with the learned potential PET-OMat", "slab": {"atoms": 32, "thickness_A": 21.3, "surface_cell": {"a": 3.27, "b": 5.68, "gamma": 90.0}}}, "values": {"mean_surface_energy_J_per_m2": null, "ionisation_energy_eV": null, "electron_affinity_eV": null}, "ground_state": {"method": "r²SCAN", "program": "dft", "energy_above_hull_meV_per_atom": 55, "magnetic_order": "none"}, "notes_on_the_results": {"notes": ["As cut, the slab has an electric field inside, from a polar cut or from charge that passes between its sides, and it wasn't relaxed. Another termination of this face needn't have one. Such a field tilts a slab's levels, and makes its energy depend on its thickness. So its figures are unreliable, and none is given as a value."], "on_the_method": {"known_error": "None applies, since it gives no value."}}, "run_times": {"this_property": ["The learned potential PET-OMat, first guess at the structure, which DFT may not use (8 atoms): 11 s on 4 vCPUs (AMD EPYC).", "The learned potential PET-OMat, screening and relaxations of candidate slabs, 4 runs (at most 128 atoms): from 47 s (1 face) to 4.1 min (14 faces) on 16 vCPUs, summing to 6.7 min.", "r²SCAN relaxation in a fixed cell, 7 runs (cell with vacuum): from 17 s (32 atoms, 9 k-points, 5 steps) to 74 s (32 atoms, 72 k-points, 5 steps) on 16 vCPUs (AMD EPYC), summing to 4.2 min.", "r²SCAN single point, 20 runs: from 15 s (24 atoms, 28 k-points, cell with vacuum) to 2.2 min (64 atoms, 90 k-points, cell with vacuum) on 16 vCPUs (AMD EPYC), summing to 16 min.", "r²SCAN single point, 6 runs: from 9 s (8 atoms, 120 k-points) to 19 s (16 atoms, 80 k-points) on 4 vCPUs (AMD EPYC), summing to 72 s.", "r²SCAN single point with band energies, 2 runs (cell with vacuum): 41 s (48 atoms, 16 k-points, bands at 20 k-points) and 2.2 min (88 atoms, 8 k-points, bands at 22 k-points) on 16 vCPUs (AMD EPYC).", "r²SCAN single point with band energies, 2 runs (8 atoms, bands at 1 k-point): 6 s (80 k-points) and 9 s (225 k-points) on 4 vCPUs (AMD EPYC).", "HSE06 single point with band energies (8 atoms, 225 k-points, bands at 1 k-point): 13 s on 16 vCPUs (AMD EPYC).", "HSE06 single point, 3 runs (cell with vacuum): from 3.9 min (32 atoms, 4 k-points) to 13 min (56 atoms, 6 k-points) on 16 vCPUs (AMD EPYC), summing to 26 min.", "Together these used 15 vCPU-hours.", "These runs were for 6 cuts of its faces together."]}}